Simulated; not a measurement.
{"formula": "NaNiO2", "space_group": "C2/m", "property": "relaxed structure and ground state", "method": {"name": "PBE", "program": "dft", "in_general": "The crystal is relaxed with density functional theory in a plane-wave PAW code, using PBE, a GGA functional, with spin. DFT starts from a learned potential's guess (PET-MAD or PET-OMat) where that lies near the starting structure, and from the starting structure too where the guess goes far. A few collinear magnetic orders are tried wherever a moment survives, and the relaxation keeps the starting symmetry unless such an order lowers it. All this is at 0 K, for perfectly ordered crystals, without zero-point energy, spin–orbit coupling, a Hubbard U or long-range dispersion forces."}, "values": {"volume_Å3_per_atom": 10.24, "density_g_per_cm3": 4.61, "formation_energy_eV_per_atom": -1.117, "band_gap_eV": 0.14, "least_direct_gap_eV": 0.55, "magnetic_order": "antiferromagnetic", "net_spin_moment_μB_per_formula_unit": 0.0, "largest_atomic_spin_moment_μB": 0.71}, "structure": {"cell": {"a": 5.479, "b": 2.857, "c": 5.621, "beta": 111.37}, "sites": [["Na", "2a", 0, 0, 0], ["Ni", "2d", 0, 0.5, 0.5], ["O", "4i", 0.2103, 0, 0.695]], "relaxed_in": "PBE", "starting_structure": "a measured one from the Crystallography Open Database", "before_relaxation": {"space_group": "C2/m", "cell": {"a": 5.33, "b": 2.86, "c": 5.59, "beta": 110.5}, "sites": [["Na", "2a", 0, 0, 0], ["Ni", "2d", 0, 0.5, 0.5], ["O", "4i", 0.222, 0, 0.705]]}}, "measured": ["Measured at an unlisted temperature: a = 5.330 Å, b = 2.860 Å, c = 5.590 Å and β = 110.50° (Dyer et al., Journal of the American Chemical Society 76, 1499, 1954; COD 4124638). The relaxed volume is 2.7% larger. In the measured cell, the relaxed fractional coordinates put every atom within 0.07 Å of its measured place."], "notes_on_the_results": {"notes": ["Relaxed NaNiO₂: space group C2/m, 4 atoms in the primitive cell, 10.24 Å³ per atom, 4.61 g/cm³", "Neighbours: Na has 6 O (4 at 2.35 and 2 at 2.39 Å) [NaO₆ octahedron, angles 75 to 105°]. Ni has 6 O (4 at 1.91 and 2 at 2.23 Å) [NiO₆ octahedron, uneven bonds, angles 83 to 97°]. O has 3 Ni (2 at 1.91 and 1 at 2.23 Å, the nearest two 97° apart) and 3 Na (2 at 2.35 and 1 at 2.39 Å). The shortest Na–Na distance is 2.86 Å, Ni–Ni 2.86 Å and Na–Ni 3.13 Å.", "Formation energy: −1.117 eV per atom, from bcc Na (space group Im-3m), ferromagnetic fcc Ni (space group Fm-3m) and O₂ molecules.", "Magnetism: antiferromagnetic, with no net moment. Spins are parallel out to 5.09 Å, and opposed in 2/3 of the Ni–Ni pairs at 5.47 Å and in all at 5.62 Å. The spins form alternating (001) layers, 5.2 Å apart. The moments within atomic spheres, whose radii are about 0.4 of each atom's shortest bond and so grow with it, are Ni ±0.71, O ±0.11 μB.", "This is the lowest state found from 12 collinear starts. On the structure relaxed from parallel spins, rougher runs with fewer k-points give the states these energies in meV per Ni, by the share of Ni–Ni pairs that are opposed: this order (none at 2.86 Å, none at 3.09 Å and 2/3 at 5.47 Å), −1.1; none at 2.86 Å, none at 3.09 Å and 1/3 at 5.47 Å, −0.6; none at 2.86 Å, half at 3.09 Å and 2/3 at 5.47 Å, −0.4; parallel, 0; all at 2.86 Å, half at 3.09 Å and 1/3 at 5.47 Å, +4.6. With the full k-points, and relaxed only where that promised a gain, this state lies 1.1 meV per Ni below parallel spins. Relaxing this order promised next to no gain, so its structure is the one to which the parallel start relaxed. The list leaves out further states, from +1.2 up.", "Band gap (PBE): 0.14 eV, indirect. The least direct gap is 0.55 eV. That is in the zone of the magnetic cell, which is twice as large as the crystal's primitive cell and folds its bands."]}, "run_times": {"this_calculation": ["PBE single point, 17 runs: from 4 s (4 atoms, 240 k-points, spin-polarised) to 12 s (16 atoms, 120 k-points, spin-polarised, light settings) on 4 vCPUs (AMD EPYC), summing to 1.9 min.", "PBE single point, 3 runs (spin-polarised): from 8 s (16 atoms, 144 k-points, light settings) to 18 s (8 atoms, 2,880 k-points) on 16 vCPUs, summing to 43 s.", "PBE relaxation, 3 runs (4 atoms, spin-polarised): from 14 s (980 k-points, 7 steps) to 32 s (5,760 k-points, 5 steps) on 16 vCPUs, summing to 70 s.", "PBE single point with band energies, 3 runs (8 atoms, 2,880 k-points, spin-polarised): from 11 s (bands at 15 k-points) to 46 s (bands at 416 k-points) on 16 vCPUs, summing to 71 s.", "Together these used 57 vCPU-minutes."]}}